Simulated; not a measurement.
{"formula": "Ca(OH)Cl", "space_group": "P6_3mc", "property": "point defect", "of": {"defect": "Li on Ca's site"}, "method": {"name": "r²SCAN supercell at one k-point, searched from several starting structures in PBEsol, corrected for its size, and set against HSE06's band edges", "program": "VASP 6.6.1, with our DFT code for the band edges and the permittivity, and pydefect 0.10.1 for the correction", "known_error": "Twenty-four acceptors' levels were 0.26 eV from measured ones on average, and mostly too deep; formation energies were 0.5 eV off for Schottky and Frenkel pairs, nearly all in halides, and a like calculation of neutral oxygen vacancies was 0.8 eV off."}, "notes": ["Charges from +1 to −1 were calculated, in a supercell of 56 atoms whose images lie 10.2 Å apart. There, at one mean-value k-point, away from Γ, VASP relaxed twelve defect structures with PBEsol, and then, with r²SCAN, the best at each charge that the defect held. A relaxation stops, often at its first step in the second functional, once it is predicted to gain under 4 meV more in the first or 8 meV in the second, and that gain is counted. One that runs out of steps may have up to 50 meV left. The size correction (after Kumagai and Oba) uses a static permittivity of 6.2 to 7.0 by axis.", "This Li has no valence electron left to give once the defect's charge is −1, so at +1 the further holes are on the host's atoms. Only the nearest neighbours are listed, so longer bonds may be left out. HSE06 often makes so wide a gap too narrow, by a few tenths of an eV or, in the widest, by over 2 eV, so levels may lie further from one edge or both than is given, and one just inside the true gap may be missed. The edges' error also passes into the formation energies of charged states, and of those with a shallow or localised carrier.", "The remaining notes are on the crystal's structure and ground state.", "The gap in r²SCAN is typically 20 to 30% too narrow, by our tests."], "values": {"host_band_gap_eV": 6.89, "stable_charges": [1, -1], "transition_levels": [{"charges": "+1/-1", "above_valence_band_eV": 1.16, "below_conduction_band_eV": 5.73}], "formation_energy_with_fermi_level_at_valence_band_top_eV": {"+1": 1.36, "0": 2.71, "-1": 3.69}, "formation_energy_with_fermi_level_in_mid_gap_eV": 0.24, "growth_for_these_energies": {"favours_the_defect": "most", "chemical_potentials_from_elements_at_0_K_eV": {"Li": -2.8, "Ca": -5.89}, "in_equilibrium_with": ["O₂ gas at 1000 K and 1 bar", "solid LiCl from the Materials Project", "solid LiCl·H₂O from the Materials Project"]}}, "structure": {"cell": {"a": 3.866, "c": 9.81}, "sites": [["Ca", "2b", "1/3", "2/3", 0], ["O", "2a", 0, 0, 0.0667], ["H", "2a", 0, 0, 0.1652], ["Cl", "2b", "1/3", "2/3", 0.3164]], "relaxed_in": "r²SCAN", "starting_structure": "a calculated one from the Materials Project"}, "ground_state": {"method": "r²SCAN", "program": "our DFT code", "energy_above_hull_meV_per_atom": 0, "magnetic_order": "none"}, "notes_on_the_results": {"notes": ["Aligned by the mean electrostatic potential, HSE06's valence-band top lies 0.62 eV below r²SCAN's, and its conduction-band bottom 0.17 eV above r²SCAN's, whose gap is 6.11 eV with the supercell's settings. Unless it is said below, a deep level stays put while those edges move, so its depth changes by that edge's shift.", "The level (+1/−1) takes more than one electron at once (negative U), and there the charge 0 lies 0.18 eV higher.", "At a charge of −1, it has 3 O at 2.14 Å, 3 H at 2.46 Å and 3 Cl at 3.06 Å, where Ca had 3 O at 2.33 Å, 3 H at 2.76 Å and 4 Cl at 2.87 to 3.10 Å (of which 1 Cl is now 3.08 Å away). At a charge of +1, it has 3 O at 1.92 to 2.24 Å, 2 Cl at 2.42 Å and 3 H at 2.50 to 2.76 Å, where Ca had 3 O at 2.33 Å, 3 H at 2.76 Å and 4 Cl at 2.87 to 3.10 Å (of which 2 Cl are now 3.26 to 3.82 Å away), and lies 0.7 Å off the site, and 2 O atoms have moved 1.2 Å towards the defect's site, and two O have formed a bond of 1.47 Å.", "The following capture's numbers are only for information, and aren't settled, since its level may in truth be shallow. At a charge of 0 the defect can capture an electron from the conduction-band bottom, which frees 5.91 eV. The atoms then move, by 5.1 amu^½ Å in mass-weighted distance, and give 2.39 eV to phonons, so the emission peaks at 3.52 eV. Of that relaxation, 0.45 eV is the correction for the cell's size, mostly for the ions' polarisation beyond it. The motion and its forces are only those within the cell. By the forces that set off that motion, the phonons' mean energy is 52 meV, and so the Huang–Rhys factor is 46. That makes the band 0.83 eV wide at half its height in the cold, and 0.95 eV at 300 K. The two states' parabolas cross 1.3 eV up, which is the classical barrier to capture without light. Any error in HSE06's gap passes into these energies. This capture is at the level (0/−1), 0.98 eV above the valence-band top and 5.91 eV below the conduction-band bottom. That isn't among the levels above, since the state at a charge of 0 misses being stable by 0.18 eV where it comes nearest. In that state, with one unpaired electron and 95% of the atoms' spin on two O, it has 3 O at 2.00 to 2.10 Å, 3 H at 2.45 to 2.52 Å and 2 Cl at 2.58 to 2.66 Å, where Ca had 3 O at 2.33 Å, 3 H at 2.76 Å and 4 Cl at 2.87 to 3.10 Å (of which 2 Cl are now 3.26 to 3.58 Å away), and lies 0.4 Å off the site, and one H atom has moved 1.0 Å towards the defect's site.", "Cl₂, H₂ and O₂ are taken as no richer than at 1000 K and 1 bar, and all else is at 0 K. With the Fermi level less than 3.21 eV below the conduction-band bottom its energy is below zero, so it would form until it had pushed the Fermi level back."]}, "run_times": {"this_property": ["Our DFT code, r²SCAN single point (8 atoms, 108 k-points): 7 s on 4 vCPUs (Intel Xeon).", "Our DFT code, HSE06 single point with band energies (8 atoms, 50 k-points, bands at 1 k-point): 7 s on 16 vCPUs (AMD EPYC).", "Our DFT code, r²SCAN single point with band energies (8 atoms, 192 k-points, bands at 4 k-points): 8 s on 4 vCPUs (Intel Xeon).", "Our DFT code, r²SCAN DFPT Γ-point phonons, permittivity and Born charges with their ground state (8 atoms, 108 k-points, further k-points of its own for the field's response): 23 s on 4 vCPUs (AMD EPYC).", "pydefect, finite-size charge corrections, 13 runs: 1 to 2 s each on 4 vCPUs, summing to 24 s.", "Its runs, timed or not, include those on the perfect crystal, and any on an element, but not those behind its hull of competing phases."]}}